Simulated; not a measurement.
{"formula": "Co2MnAl", "space_group": "Fm-3m", "property": "phonon-limited electrical resistivity", "method": {"name": "An attempt at harmonic phonons and their coupling to each spin's electrons by linear response in PBEsol, without spin–orbit coupling, and then at the Boltzmann equation with the spins held as they came out, whose result our own script scales to the converged plasma energies", "program": "dft", "known_error": "It leaves out magnons and disorder of the spins, and in our tests it gave 0.24 to 0.79 times the measured resistivities of seven magnets that are ordered at 300 K, and Fe's current a polarisation of 21%, against 77% measured in a film (arXiv:2412.20531). Those runs had passed the checks that this one failed."}, "notes": ["Magnons and disorder of the spins are left out. They add to the resistivity and mix the two spins' currents, the more so the nearer the ordering temperature is, which isn't calculated here.", "These numbers are for spins that are held in order, which can itself make directions differ. If the real crystal orders only below 300 K, or not at all, then at 300 K its current isn't polarised, and any disordered moments may scatter more than the phonons do.", "It's in PBEsol since the DFT code's linear response in r²SCAN doesn't take magnets.", "The remaining notes are on the crystal's structure and ground state.", "r²SCAN can give a metal moments that are too large, or that the real one lacks, and can choose the wrong order."], "caution": "Some of these results are doubtful; see the notes after them.", "values": {"resistivity_300K_microohm_cm": null}, "structure": {"cell": {"a": 5.661}, "sites": [["Co", "8c", 0.25, 0.25, 0.25], ["Mn", "4a", 0, 0, 0], ["Al", "4b", 0.5, 0.5, 0.5]], "relaxed_in": "r²SCAN", "starting_structure": "a calculated one from the Materials Project"}, "measured": ["The measured Curie temperature is 726 K (quoted by Yamashita et al., arXiv:2409.14802, 2024)."], "ground_state": {"method": "r²SCAN", "program": "dft", "energy_above_hull_meV_per_atom": 0, "magnetic_order": "ferromagnetic"}, "notes_on_the_results": {"notes": ["No value is given. It is a semimetal or a poor metal, with a plasma energy of 1.49 eV and 0.31 states per eV per atom in PBEsol for both spins together, whose few or slow carriers depend too much on the functional and the mesh.", "The run's numbers follow all the same. They may be far off.", "The DFT code relaxed the crystal again in PBEsol, starting from the ground state's magnetic order, where its volume is 1.9% smaller. The moments within its atoms' spheres are 10% smaller than the ground state's, and its net moment is 4.01 μB per formula unit, against the ground state's 4.14. Linear response gave its harmonic phonons and their coupling to each spin's electrons, on a mesh that stands for a supercell 12 Å wide.", "With the spins held as they came out, the Boltzmann equation gives a perfect crystal 55.9 μΩ cm from phonons at 300 K. The mean free path, weighted by the current, is 16.8 nm.", "Carriers, in PBEsol: those of the majority spin have a plasma energy of 1.46 eV and 0.28 states per eV per atom, with λ = 0.14 and λ_tr = 0.16. Those of the minority have a plasma energy of 0.31 eV and 0.023 states per eV per atom, with λ = 0.017 and λ_tr = 0.017. λ_tr counts each collision by how much it turns the current.", "By Ziman's formula, each spin's conductivity goes as its plasma energy squared over λ_tr. If only phonons scatter, and no collision flips a spin, the current's spin polarisation is then +36%.", "By Drude's formula, the resistivity is scaled from the plasma energies on the Fermi surface's mesh to the converged ones. On half as many points along each axis of that mesh, it differs by 3%. For a spin that carries much of the current, the density of states on the mesh for the Fermi surface is 6% below the converged one, so λ is probably about as much too low. The phonons' own mesh wasn't refined. The phonons were calculated directly at none of the wavevectors that would double the primitive cell, so an instability there could be missed."]}, "run_times": {"this_property": ["PBEsol single point (4 atoms, 6×6×6 k-mesh, spin-polarised): 2 s on 4 vCPUs (AMD EPYC).", "PBEsol relaxation, 2 runs (4 atoms, spin-polarised): 10 s (9×9×9 k-mesh, 5 steps) and 19 s (17×17×17 k-mesh, 3 steps) on 4 vCPUs (Intel Xeon).", "PBEsol DFPT electron–phonon coupling with its ground state and Boltzmann resistivity (4 atoms, 9×9×9 k-mesh, 3×3×3 q-mesh, 24×24×24 fine k- and q-mesh, spin-polarised): 3.9 min on 16 vCPUs (AMD EPYC).", "Together these used 64 vCPU-minutes."]}}